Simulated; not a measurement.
{"material": "amorphous SiO₂/largely crystalline HfO₂ with an oxide layer of Pr, at 3.6×10¹⁴ cations/cm²", "family": "thinner and thicker dipole layers between amorphous silica and largely crystalline hafnia", "design": {"dopant": "Pr", "codopant": null, "share": 50, "cations": 4}, "added_cations_1e14_per_cm2": {"Pr": 3.63}, "method": "Learned potentials made this structure. NEP89 quenched the two films, and PET-MAD relaxed them, and then, with every mass set to 25 u, melted the middle of the stack at 5000 K, held it at 3200 K for 4.5 ps, cooled it to 1400 K in 9 ps and then to 100 K, and relaxed it. r²SCAN in our DFT code at 500 eV (PAW, Γ point, dipole correction) then relaxed it for up to 12 steps, towards 0.12 eV/Å. Atoms tagged 0 stayed where the potentials put them, and those tagged 2 moved as one body. The undoped stacks' and crystalline oxides' values were calculated beforehand in our DFT code, with the same PAW files. A threshold shift is the vacuum step of a blank, which is the same stack with a layer of HfO₂, less this stack's. The learned potential is poor for open 4f shells, so it melted La in place of Pr, and only the DFT relaxation tells the two apart. There Pr is trivalent, with its 4f electrons held in the core, so their levels are left out of the gap. The blank's layer has as many cations as this one. What HSE06 adds to the blank is taken from a blank with eight. No cell was tested for whether bonds still join the silica to the hafnia.", "check_against_measurements": "At this dose the method failed its check. With La, Al and Y, mean shifts from the blank were 0.165 V off, where predicting no shift gives 0.166, though the three came out in the measured order. From the stack with no layer, which wasn't the check's zero, they were 0.05 V off. The measured values were interpolated or scaled from other doses, and the other elements and quantities are unchecked at this one. No measured shift was compared for Pr.", "limits": "There is no silicon channel, gate metal or fixed charge, and the layer was put at the interface by hand. The potentials have no explicit long-range electrostatics. PET-MAD's energies favour large dipoles more than r²SCAN's do, so it probably exaggerates differences between layers. The slab's free faces can set its gap. The melt's height is fixed by an assumed volume for each oxide, which the added thickness mostly repeats.", "note": "This is one small glass. Its step scatters from glass to glass by 0.6 to 1.2 V, depending on the layer, so only the mean of many is a prediction. A state's shares are as our DFT code divides it among the atoms, and another division would give other shares.", "caution": "Some of these results are doubtful; see the notes after them.", "zero_of_the_shifts": "The blank only adds HfO₂ to HfO₂, which should shift nothing, yet its vacuum step lies 0.21 ± 0.05 V from that of the stack with no layer, for an unknown cause. So the zero of these shifts is unsure by about that much, and those from the blank were mostly more negative than the measured ones.", "threshold_shift_of_all_cells_V": {"mean": -0.309, "standard_error": 0.072, "cells": 127, "mean_from_the_stack_with_no_layer": -0.095}, "r2SCAN": {"vacuum_step_hafnia_less_silica_eV": -0.992, "slab_gap_eV": 4.379, "highest_filled_state_shares": {"O": 0.94, "Si": 0.03, "Hf": 0.02, "Pr": 0.01}, "lowest_empty_state_shares": {"O": 0.4, "Si": 0.0, "Hf": 0.6, "Pr": 0.0}, "threshold_shift_V": 0.315, "largest_force_left_eV_per_angstrom": 0.057, "dopants": {"Pr": {"effective_coordination_number": 5.89, "oxygen_bond_angstrom": 2.434, "share_of_its_oxygens_on_Si": 0.61, "share_of_its_oxygens_on_Hf": 0.52}}, "Si_O_Si_bridges": 39, "oxygens_on_one_Si": 18, "O_O_bonds": 0}, "structure_from_the_learned_potentials": {"cell_angstrom": [10.5, 10.5, 28.0], "elements": "O Si O Si O O O O O O Si O Si O O O O Si O Si O O O Si O O Si O O O O Si Si Si O O Si O Si O O O O O O O Si Si Si O Si O Si Si O Si O O O O Si O Si Si O O O O O O Si O O Hf O O O O O O O Hf O O Hf O O Hf Hf Hf Hf O O O O O Hf O O O O O Hf O Hf Hf Hf O Hf O Hf Hf O O O Hf O Hf Hf O O O O Hf O O O O O O Hf O O Hf O O Hf O O Hf Hf O O O O O Pr O O Pr O Pr O Pr", "tags": "1000110001011011010110111001100111110001110011100010011110000100000001001121121222111222111222112121122121211221121121122122122221122211211222111111111111", "positions_angstrom": [[0.928, 2.595, 10.846], [8.499, 0.38, 6.566], [6.005, 5.307, 8.158], [9.253, 5.872, 7.101], [5.524, 5.516, 12.043], [6.998, 3.792, 10.018], [2.183, 1.842, 8.347], [8.112, 10.235, 8.009], [0.698, 2.908, 6.426], [6.832, 8.663, 9.14], [9.8, 2.844, 7.273], [8.405, 4.927, 14.337], [0.972, 1.672, 9.472], [5.594, 0.103, 7.54], [3.981, 3.508, 12.618], [7.792, 2.482, 15.614], [1.512, 9.627, 8.015], [6.712, 1.349, 15.213], [10.091, 1.973, 8.61], [8.304, 7.958, 9.407], [4.422, 4.111, 10.018], [7.318, 10.379, 5.554], [6.477, 0.465, 10.183], [4.167, 4.672, 11.521], [5.49, 1.959, 14.319], [7.854, 5.862, 6.268], [1.434, 7.113, 6.252], [1.989, 8.138, 12.361], [2.857, 8.213, 9.94], [1.994, 0.681, 5.986], [9.397, 4.352, 7.64], [2.744, 0.267, 14.983], [10.093, 10.209, 10.979], [10.289, 2.303, 12.03], [10.0, 9.519, 12.447], [3.596, 3.602, 15.303], [5.011, 2.874, 6.351], [5.503, 6.865, 6.051], [4.252, 7.87, 6.058], [8.022, 7.189, 10.787], [0.001, 1.636, 13.476], [0.926, 0.189, 10.199], [9.069, 6.907, 8.364], [4.816, 9.271, 5.343], [9.238, 9.214, 10.012], [3.078, 5.892, 11.412], [5.354, 6.953, 12.891], [2.5, 8.381, 8.407], [2.096, 2.129, 6.742], [8.59, 2.023, 6.544], [3.082, 7.546, 11.389], [5.71, 4.23, 5.77], [5.738, 3.947, 9.034], [9.929, 4.836, 13.759], [8.178, 2.634, 18.388], [4.024, 2.712, 14.083], [9.719, 3.816, 12.348], [1.685, 7.072, 7.871], [0.053, 6.23, 6.133], [9.991, 10.393, 6.26], [1.025, 9.971, 6.485], [10.151, 6.34, 13.124], [6.66, 10.376, 8.721], [6.28, 5.552, 6.557], [3.852, 8.416, 7.525], [5.303, 1.534, 5.469], [3.381, 3.003, 6.317], [5.571, 2.79, 7.896], [1.128, 8.597, 5.657], [6.816, 7.553, 13.179], [5.718, 0.02, 5.916], [2.946, 6.941, 5.566], [2.78, 8.535, 17.511], [0.566, 8.021, 13.742], [6.428, 9.22, 20.838], [2.694, 0.735, 16.581], [4.734, 2.558, 18.355], [6.425, 3.973, 20.839], [4.491, 6.625, 14.164], [8.178, 3.647, 22.65], [8.177, 8.898, 22.65], [4.675, 5.087, 21.132], [5.054, 7.767, 18.746], [10.214, 3.319, 17.078], [1.092, 9.557, 17.131], [9.926, 9.221, 20.834], [1.184, 1.205, 22.597], [8.176, 10.336, 21.124], [9.664, 0.323, 14.744], [3.194, 6.844, 18.616], [6.356, 6.111, 18.52], [9.929, 1.246, 20.643], [4.678, 1.205, 22.597], [2.924, 3.974, 20.84], [9.48, 8.807, 14.897], [9.293, 1.162, 11.278], [4.678, 10.335, 21.125], [5.748, 8.28, 16.196], [1.175, 3.645, 22.657], [1.728, 7.472, 15.201], [7.644, 7.686, 18.023], [6.427, 6.497, 20.648], [2.926, 7.751, 22.229], [8.208, 5.265, 19.019], [2.926, 2.498, 22.224], [3.739, 7.73, 15.64], [9.927, 2.5, 22.225], [3.769, 9.571, 14.783], [9.814, 6.597, 18.471], [1.172, 8.898, 22.651], [1.176, 5.085, 21.132], [10.251, 1.838, 18.377], [4.822, 0.004, 18.954], [2.929, 1.251, 20.637], [7.678, 10.411, 18.911], [6.227, 9.182, 17.939], [4.672, 3.645, 22.653], [6.48, 1.602, 18.575], [3.166, 1.409, 18.479], [9.93, 3.97, 20.838], [8.169, 1.208, 22.594], [1.618, 2.672, 18.514], [1.183, 6.457, 22.601], [1.175, 10.337, 21.124], [1.211, 10.095, 14.897], [2.931, 6.501, 20.645], [2.925, 9.225, 20.842], [9.926, 6.497, 20.647], [8.178, 6.457, 22.603], [0.63, 4.293, 14.587], [8.368, 4.029, 16.764], [6.425, 1.247, 20.638], [4.678, 8.894, 22.65], [6.428, 7.749, 22.229], [3.483, 6.086, 16.842], [6.735, 5.271, 16.75], [9.927, 7.753, 22.226], [10.323, 8.357, 17.875], [1.222, 5.858, 18.774], [6.425, 2.5, 22.222], [8.178, 5.087, 21.13], [4.677, 6.454, 22.607], [2.97, 1.459, 13.933], [4.588, 5.298, 19.094], [4.623, 7.99, 11.842], [6.303, 0.626, 16.663], [7.846, 5.13, 11.57], [10.078, 0.609, 16.724], [9.471, 5.831, 16.683], [7.761, 7.138, 15.461], [1.198, 0.131, 18.87], [1.822, 4.37, 16.493], [7.606, 0.324, 14.236], [7.177, 9.562, 11.882]]}, "structure_after_r2SCAN": {"cell_angstrom": [10.5, 10.5, 28.0], "elements": "O Si O Si O O O O O O Si O Si O O O O Si O Si O O O Si O O Si O O O O Si Si Si O O Si O Si O O O O O O O Si Si Si O Si O Si Si O Si O O O O Si O Si Si O O O O O O Si O O Hf O O O O O O O Hf O O Hf O O Hf Hf Hf Hf O O O O O Hf O O O O O Hf O Hf Hf Hf O Hf O Hf Hf O O O Hf O Hf Hf O O O O Hf O O O O O O Hf O O Hf O O Hf O O Hf Hf O O O O O Pr O O Pr O Pr O Pr", "tags": "1000110001011011010110111001100111110001110011100010011110000100000001001121121222111222111222112121122121211221121121122122122221122211211222111111111111", "positions_angstrom": [[1.008, 2.582, 10.796], [8.499, 0.38, 6.566], [6.005, 5.307, 8.158], [9.253, 5.872, 7.101], [5.378, 5.326, 11.945], [6.955, 3.788, 10.047], [2.183, 1.842, 8.347], [8.112, 10.235, 8.009], [0.698, 2.908, 6.426], [6.798, 8.646, 9.092], [9.8, 2.844, 7.273], [8.461, 4.526, 14.189], [0.974, 1.638, 9.453], [5.594, 0.103, 7.54], [3.809, 3.373, 12.416], [7.976, 1.919, 15.078], [1.512, 9.627, 8.015], [6.611, 1.022, 14.816], [10.091, 1.973, 8.61], [8.262, 7.927, 9.387], [4.333, 4.047, 9.867], [7.318, 10.379, 5.554], [6.418, 0.424, 10.18], [4.02, 4.552, 11.362], [5.475, 1.828, 13.978], [7.854, 5.862, 6.268], [1.434, 7.113, 6.252], [1.853, 7.954, 12.267], [2.866, 8.243, 9.933], [1.994, 0.681, 5.986], [9.397, 4.352, 7.64], [2.571, 0.114, 14.603], [9.941, 10.276, 10.926], [10.286, 2.376, 11.896], [9.813, 9.608, 12.413], [3.609, 3.314, 15.137], [5.011, 2.874, 6.351], [5.503, 6.865, 6.051], [4.252, 7.87, 6.058], [7.908, 7.153, 10.749], [-0.11, 1.758, 13.367], [0.836, 0.16, 10.184], [9.069, 6.907, 8.364], [4.816, 9.271, 5.343], [9.162, 9.184, 10.009], [2.978, 5.808, 11.234], [5.183, 6.702, 12.838], [2.5, 8.381, 8.407], [2.096, 2.129, 6.742], [8.59, 2.023, 6.544], [3.008, 7.449, 11.321], [5.71, 4.23, 5.77], [5.738, 3.947, 9.034], [9.983, 4.796, 13.593], [8.018, 2.389, 17.863], [3.963, 2.531, 13.83], [9.791, 3.94, 12.102], [1.685, 7.072, 7.871], [0.053, 6.23, 6.133], [9.991, 10.393, 6.26], [1.025, 9.971, 6.485], [9.819, 6.383, 13.173], [6.66, 10.376, 8.721], [6.28, 5.552, 6.557], [3.852, 8.416, 7.525], [5.303, 1.534, 5.469], [3.381, 3.003, 6.317], [5.571, 2.79, 7.896], [1.128, 8.597, 5.657], [6.692, 7.138, 13.144], [5.718, 0.02, 5.916], [2.946, 6.941, 5.566], [2.723, 8.42, 17.313], [0.395, 8.074, 13.603], [6.328, 8.965, 20.481], [2.531, 0.495, 16.204], [4.571, 2.251, 18.014], [6.326, 3.718, 20.482], [4.138, 6.436, 13.973], [8.079, 3.392, 22.293], [8.078, 8.643, 22.294], [4.576, 4.832, 20.776], [4.988, 7.487, 18.375], [10.155, 3.031, 16.658], [0.897, 9.222, 16.684], [9.827, 8.966, 20.478], [1.085, 0.95, 22.241], [8.077, 10.081, 20.768], [9.45, 0.332, 14.452], [3.09, 6.66, 18.304], [6.28, 5.808, 18.152], [9.83, 0.991, 20.287], [4.579, 0.95, 22.24], [2.825, 3.719, 20.483], [9.381, 8.76, 14.869], [9.26, 1.279, 11.147], [4.579, 10.08, 20.769], [5.646, 8.116, 15.851], [1.076, 3.39, 22.301], [1.474, 7.689, 15.197], [7.554, 7.413, 17.641], [6.328, 6.242, 20.291], [2.827, 7.496, 21.872], [8.116, 5.028, 18.709], [2.827, 2.243, 21.868], [3.645, 7.681, 15.456], [9.828, 2.245, 21.869], [3.581, 9.395, 14.396], [9.757, 6.279, 18.165], [1.073, 8.643, 22.295], [1.077, 4.83, 20.775], [10.173, 1.567, 18.032], [4.739, -0.272, 18.605], [2.83, 0.996, 20.281], [7.585, 10.178, 18.552], [6.157, 8.932, 17.643], [4.573, 3.39, 22.296], [6.342, 1.376, 18.218], [3.021, 1.048, 18.126], [9.831, 3.715, 20.482], [8.07, 0.953, 22.238], [1.536, 2.399, 18.158], [1.084, 6.202, 22.245], [1.076, 10.082, 20.768], [1.021, 10.077, 14.418], [2.832, 6.246, 20.288], [2.826, 8.97, 20.486], [9.827, 6.242, 20.291], [8.079, 6.202, 22.246], [0.823, 4.426, 14.282], [8.353, 3.73, 16.217], [6.326, 0.992, 20.282], [4.579, 8.639, 22.294], [6.328, 7.494, 21.873], [3.248, 5.952, 16.506], [6.719, 4.977, 16.383], [9.828, 7.498, 21.87], [10.267, 8.065, 17.685], [1.144, 5.516, 18.468], [6.326, 2.244, 21.866], [8.079, 4.832, 20.773], [4.578, 6.199, 22.25], [2.919, 1.298, 13.585], [4.486, 5.053, 18.715], [4.576, 7.842, 11.794], [6.185, 0.434, 16.295], [7.735, 5.105, 11.658], [10.017, 0.36, 16.431], [9.441, 5.55, 16.363], [7.819, 6.968, 15.258], [1.08, -0.118, 18.524], [1.825, 4.072, 16.305], [7.341, -0.1, 13.835], [6.859, 9.268, 11.741]]}, "notes_on_the_results": {"known_limit": "Where our DFT code holds a lanthanide's 4f shell in the core, it uses pslibrary's PAW files with an added f projector. That projector was set by agreement with VASP, so a repeat in VASP isn't wholly independent. "}, "run_times": ["melt and quench of 2 cells with the learned potential PET-MAD, 64 runs (154 atoms): 2,975 to 7,373 s each on 4 vCPUs (AMD EPYC, Intel Xeon).", "r²SCAN relaxation in our DFT code, 128 runs (154 atoms): 126 to 710 s each on 16 vCPUs (AMD EPYC, Intel Xeon).", "HSE06 single point in our DFT code, 4 runs (154 atoms): 412 to 942 s each on 16 vCPUs (AMD EPYC, Intel Xeon)."]}